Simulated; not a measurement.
{"formula": "Y4CoIn", "space_group": "F-43m", "property": "magnetic ground state among collinear orders", "method": {"name": "r²SCAN", "program": "dft", "known_error": "On metals of V to Ni other than oxides and halides in our tests, it told rightly whether a magnet has a net moment or is an antiferromagnet in 82 of 96, made strong magnets' net moments 14% too large on average, and gave moments to 13 of 22 that have no magnetic order. Its competing phases and elements may have used any of our builds. Put on one zero, their energies agreed within 0.13 meV per atom in nine of ten, but about one magnetic run in fifty ended in another state."}, "notes": ["The moments are spins alone, and a site's is that within a sphere whose radius is about 0.4 of its atom's shortest bond.", "A label such as Y1 counts that element's sites, in the structure's order.", "r²SCAN puts the magnetic metals Cr, Fe and Co too low in energy beside many of their compounds, so one that has been made can seem unstable, most of all where that element is among its competing phases.", "Plain r²SCAN's moments in the antiferromagnetic metals that we tested were about right where the measured ones are large, but 1 to 2 μB too high where those are about 2 μB or less. Plain r²SCAN also gives moments, small or large, to many metals that have no magnetic order."], "caution": "Some of these results are doubtful; see the notes after them.", "structure": {"cell": {"a": 13.574}, "sites": [["Y", "16e", 0.0987, 0.0987, 0.0987], ["Y", "24f", 0.3096, 0, 0], ["Y", "24g", 0.5597, 0.25, 0.25], ["Co", "16e", 0.8903, 0.8903, 0.8903], ["In", "16e", 0.3325, 0.3325, 0.3325]], "relaxed_in": "r²SCAN", "starting_structure": "a calculated one from the Alexandria database"}, "values": {"magnetic_order": "antiferromagnetic", "kind_of_order_is_decided_in_this_method": true, "net_moment_μB_per_formula_unit": 0.0, "site_moments_μB": {"Y1": [0.14, -0.14], "Y2": [0.11, -0.11], "Y3": [0.15, -0.15, 0.0], "Co": [0.92, -0.92]}, "list_of_orders": [{"order": "the ground state's order (spins opposed in none of the Co–Co pairs at 4.20 Å and 2/3 at 5.39 Å)", "energy_meV_per_magnetic_atom": -3.7}, {"order": "spins opposed in 2/3 of the Co–Co pairs at 4.20 Å and none at 5.39 Å", "energy_meV_per_magnetic_atom": -1.0}, {"order": "spins opposed in half of the Co–Co pairs at 4.20 Å and half at 5.39 Å", "energy_meV_per_magnetic_atom": -0.3}, {"order": "parallel spins on Co", "energy_meV_per_magnetic_atom": 0}]}, "ground_state": {"method": "r²SCAN", "program": "dft", "energy_above_hull_meV_per_atom": 40}, "notes_on_the_results": {"notes": ["By their coarse meshes of k-points, the list's energies can be several meV off.", "Spins are parallel out to 4.21 Å, and opposed in 2/3 of the Co–Co pairs at 5.39 Å. The spins form (100) layers 3.0 to 3.8 Å apart, two up and two down.", "This is the lowest state found from six collinear starts. The list's distances and energies, per Co, are from rougher runs with fewer k-points, on the structure relaxed from parallel spins. With the two compared states relaxed and with the full k-points, this state lies 5.5 meV per Co below the state whose large Co spins are parallel. The list leaves out further states, from +4.0 up.", "In its magnetic order, a distortion shifts atoms by up to 0.01 Å, which is averaged out in the structure that is given."]}}